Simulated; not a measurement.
{"formula": "BiMg2O2(PO4)", "space_group": "Cmcm", "property": "refractive index and optical absorption", "method": {"name": "r²SCAN with spin–orbit coupling, by independent particles, with the shift that would give HSE06's gap without the coupling, and without excitons, local fields or phonons", "program": "dft", "known_error": "In our tests it missed 15 measured gaps of compounds of Tl, Pb or Bi by 0.4 eV on average, mostly too low, and eight refractive indices were 4% too high."}, "notes": ["Each transition is smeared by 0.1 eV, which limits how well an onset is placed.", "The remaining notes are on the crystal's structure and ground state.", "With spin–orbit coupling a gap in r²SCAN is usually too narrow, so it needn't be nearer the real one than the gap without."], "values": {"refractive_index_at_long_wavelengths": 1.85, "electronic_permittivity": 3.4, "refractive_index_at_589_nm": 1.88, "refractive_index_at_589_nm_by_polarisation": {"along a": 1.89, "along b": 1.83, "along c": 1.93}, "birefringence_at_long_wavelengths": 0.085, "birefringence_at_589_nm": 0.099, "abbe_number": 33, "onset_of_direct_absorption_at_1_per_μm_eV": 4.62, "onset_above_band_gap_eV": 0.01, "onset_of_direct_absorption_at_10_per_μm_eV": 4.88, "direct_absorption_at_589_nm_per_μm": 0, "efficiency_of_an_ideal_solar_cell_0.5_μm_thick_by_direct_absorption_percent": 0.0}, "structure": {"cell": {"a": 7.802, "b": 11.938, "c": 5.285}, "sites": [["Bi", "4c", 0, 0.0969, 0.25], ["Mg", "8g", 0.1954, 0.4037, 0.25], ["P", "4c", 0, 0.698, 0.25], ["O", "8e", 0.1712, 0, 0], ["O", "8f", 0, 0.3764, 0.5079], ["O", "8g", 0.1622, 0.7691, 0.25]], "relaxed_in": "r²SCAN", "starting_structure": "a calculated one from the Materials Project"}, "ground_state": {"method": "r²SCAN", "program": "dft", "energy_above_hull_meV_per_atom": 0, "magnetic_order": "none"}, "notes_on_the_results": {"notes": ["Every transition is moved up by 0.78 eV, which without the coupling would make the least direct gap 5.08 eV, as in HSE06. The coupling narrows r²SCAN's least direct gap by 0.46 eV, to 3.85 eV, which the shift makes 4.62 eV. It narrows r²SCAN's band gap by 0.46 eV, and the same change turns the 5.08 eV in HSE06 into 4.61 eV.", "Some polarisation reaches 1 per μm at 4.62 eV, and at 4.99 eV all of them do, a spread of 0.37 eV. By axis, it is first reached at 4.99 eV along a, 4.68 eV along b and 4.62 eV along c.", "Up to 12 eV, the mean ε₂, smoothed, has peaks of 0.77 at 4.9 eV, 4.0 at 6.2 eV and 4.1 at 8.0 eV.", "Without the coupling, by the same functional and shift, absorption would reach 1 per μm at 5.08 eV, which is at its band gap of 5.08 eV; the spread between polarisations would be 0.45 eV; the index at 589 nm would be 1.86; the Abbe number would be 37.4; a film's efficiency would be 0.0%.", "The remaining notes are on the crystal's structure and ground state.", "Without spin–orbit coupling, a wide gap in r²SCAN of an oxide of Bi is typically within about 10% of the measured edge of absorption."]}, "run_times": {"this_property": ["r²SCAN single point (20 atoms, 48 k-points): 11 s on 4 vCPUs (Intel Xeon).", "HSE06 single point with band energies (20 atoms, 36 k-points, bands at 3 k-points): 84 s on 16 vCPUs (AMD EPYC).", "r²SCAN+SOC single point with band energies (20 atoms, 48 k-points, with a search for the band edges): 6.8 min on 16 vCPUs (AMD EPYC).", "r²SCAN+SOC single point with independent-particle optics (20 atoms, 90 k-points, 720-point k-mesh for the optics, 112 empty bands): 11 min on 16 vCPUs (AMD EPYC).", "r²SCAN single point with independent-particle optics (20 atoms, 90 k-points, 720-point k-mesh for the optics, 56 empty bands): 66 s on 16 vCPUs (Intel Xeon).", "r²SCAN single point with independent-particle optics (20 atoms, 72 k-points, 56 empty bands): 8.8 min on 4 vCPUs (Intel Xeon).", "Together these used 6.1 vCPU-hours."]}}